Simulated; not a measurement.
{"material": "amorphous Sr₀.₉Ta₀.₁O₁.₁₅ on 4H-SiC", "family": "amorphous insulators on GaN and silicon carbide", "design": {"channel": "4H-SiC", "host": "Sr", "guest": "Ta", "share": 0.1, "nitrogen": 0}, "what": "one periodic stack of amorphous Sr₀.₉Ta₀.₁O₁.₁₅ and 4H-SiC(0001), with two interfaces", "formula": "Sr39Ta4C120H24O61Si120", "method": "Quenched from the melt with the learned potential PET-MAD, and partly relaxed in r²SCAN with the channel's inner planes held. The barriers use this stack's line-up, HSE06 edges for the channel, and dielectric-dependent PBE0 edges for the vibrating glass. The channel is two mirrored halves, whose backs are capped with hydrogen and face each other across a gap.", "check_against_measurements": {"summary": "Barriers for holes were compared with 18 photoemission values from three groups, mostly of simple oxides on GaN. A change of insulator within one group's values was 0.63 eV off, against 1.03 eV for predicting no change, but among the metal oxides alone it was hardly better than predicting no change. Barriers for electrons failed the same check (1.6 eV off, no better than no change), and oxynitrides, the interface's own dipole and the other properties are unchecked.", "properties": {"barrier for holes": {"bar": "missed, with an error in a change of 0.63 eV, where 0.5 was allowed and predicting no change gives 1.03", "least_change_taken_as_resolved": "0.65 eV"}}, "failed": {"barrier for electrons": "an error in a change of 1.63 eV, against a bar of 0.50 and 1.60 for predicting no change"}}, "known_limit": "Against 12 measured cases on GaN and SiC, ten of this method's conduction edges were within about 0.8 eV, as often high as low. MgO's was about 3 eV too low, and that of an oxide of Al and Ti 1.5 eV too high. So a change in the barrier for electrons between insulators was no better than predicting none.", "caveats": ["By our own rule, a cell is partly crystallised if its cations' strongest Bragg peak is over half a perfect crystal's. Glassy ones have 0.15 to 0.4 of it, and some lie between.", "The hybrid's gaps of these glasses can miss those of real films by about 2 eV either way. Silica's is 9.9 eV against a measured 8.9 (Afanas'ev and Stesmans, 2000), and MgO's barriers on GaN are 2.3 eV for holes and 0.1 for electrons, against a measured 1.2 and 2.8 (Supardan and colleagues, 2019)."], "quench_ps": 13.8, "partly_crystallised": false, "strongest_bragg_peak_of_the_cations": 0.303, "barriers_ev": {"electrons": -0.854, "holes": 2.107}, "r2scan_gap_at_one_k_point_ev": 0.212, "largest_force_left_ev_angstrom": 0.163, "structure_from_learned_potential": {"lattice_angstrom": [[9.228, 5.328, 0.0], [-9.228, 5.328, 0.0], [0.0, 0.0, 49.521]], "sites_fractional": [["Si", 0.9998, 0.5046, 0.5554], ["Si", 0.1712, 0.8399, 0.5557], ["Si", 0.9985, 0.9995, 0.5547], ["Si", 0.1639, 0.3312, 0.5548], ["Si", 0.334, 0.6653, 0.5549], ["Si", 0.3314, 0.173, 0.5545], ["Si", 0.4993, 0.5019, 0.5541], ["Si", 0.6648, 0.8315, 0.5456], ["Si", 0.5041, 0.002, 0.556], ["Si", 0.6653, 0.3358, 0.5547], ["Si", 0.837, 0.6679, 0.5541], ["Si", 0.8332, 0.1709, 0.5457], ["C", 0.1685, 0.6697, 0.5419], ["C", 0.3384, 0.0049, 0.5422], ["C", 0.1621, 0.1657, 0.5407], ["C", 0.3311, 0.4987, 0.5411], ["C", 0.4988, 0.8342, 0.5407], ["C", 0.5006, 0.3364, 0.5408], ["C", 0.6688, 0.6672, 0.5401], ["C", 0.8325, 0.0016, 0.5402], ["C", 0.6652, 0.1679, 0.5406], ["C", 0.8332, 0.5, 0.5409], ["C", 0.0025, 0.836, 0.5412], ["C", 0.0006, 0.337, 0.5407], ["Si", 0.1665, 0.6673, 0.5036], ["Si", 0.334, 0.0008, 0.5037], ["Si", 0.1665, 0.1664, 0.503], ["Si", 0.3324, 0.499, 0.5032], ["Si", 0.4982, 0.8331, 0.5021], ["Si", 0.4998, 0.3339, 0.5031], ["Si", 0.6668, 0.6656, 0.5018], ["Si", 0.8341, 0.0002, 0.5011], ["Si", 0.6652, 0.1672, 0.502], ["Si", 0.8336, 0.5004, 0.5031], ["Si", 0.0017, 0.834, 0.5032], ["Si", 0.001, 0.3352, 0.5021], ["C", 0.1667, 0.5, 0.4899], ["C", 0.3333, 0.8333, 0.4899], ["C", 0.1667, 1.0, 0.4899], ["C", 0.3333, 0.3333, 0.4899], ["C", 0.5, 0.6667, 0.4899], ["C", 0.5, 0.1667, 0.4899], ["C", 0.6667, 0.5, 0.4899], ["C", 0.8333, 0.8333, 0.4899], ["C", 0.6667, 1.0, 0.4899], ["C", 0.8333, 0.3333, 0.4899], ["C", 0.0, 0.6667, 0.4899], ["C", 0.0, 0.1667, 0.4899], ["Si", 0.1667, 0.5, 0.4517], ["Si", 0.3333, 0.8333, 0.4517], ["Si", 0.1667, 1.0, 0.4517], ["Si", 0.3333, 0.3333, 0.4517], ["Si", 0.5, 0.6667, 0.4517], ["Si", 0.5, 0.1667, 0.4517], ["Si", 0.6667, 0.5, 0.4517], ["Si", 0.8333, 0.8333, 0.4517], ["Si", 0.6667, 1.0, 0.4517], ["Si", 0.8333, 0.3333, 0.4517], ["Si", 0.0, 0.6667, 0.4517], ["Si", 0.0, 0.1667, 0.4517], ["C", 0.1667, 0.6667, 0.439], ["C", 0.3333, 0.0, 0.439], ["C", 0.1667, 0.1667, 0.439], ["C", 0.3333, 0.5, 0.439], ["C", 0.5, 0.8333, 0.439], ["C", 0.5, 0.3333, 0.439], ["C", 0.6667, 0.6667, 0.439], ["C", 0.8333, 0.0, 0.439], ["C", 0.6667, 0.1667, 0.439], ["C", 0.8333, 0.5, 0.439], ["C", 0.0, 0.8333, 0.439], ["C", 0.0, 0.3333, 0.439], ["Si", 0.1667, 0.6667, 0.4008], ["Si", 0.3333, 0.0, 0.4008], ["Si", 0.1667, 0.1667, 0.4008], ["Si", 0.3333, 0.5, 0.4008], ["Si", 0.5, 0.8333, 0.4008], ["Si", 0.5, 0.3333, 0.4008], ["Si", 0.6667, 0.6667, 0.4008], ["Si", 0.8333, 0.0, 0.4008], ["Si", 0.6667, 0.1667, 0.4008], ["Si", 0.8333, 0.5, 0.4008], ["Si", 0.0, 0.8333, 0.4008], ["Si", 0.0, 0.3333, 0.4008], ["C", 1.0, 0.5, 0.3883], ["C", 0.1667, 0.8333, 0.3883], ["C", 0.0, 0.0, 0.3883], ["C", 0.1667, 0.3333, 0.3883], ["C", 0.3333, 0.6667, 0.3883], ["C", 0.3333, 0.1667, 0.3883], ["C", 0.5, 0.5, 0.3883], ["C", 0.6667, 0.8333, 0.3883], ["C", 0.5, 1.0, 0.3883], ["C", 0.6667, 0.3333, 0.3883], ["C", 0.8333, 0.6667, 0.3883], ["C", 0.8333, 0.1667, 0.3883], ["Si", 1.0, 0.5, 0.35], ["Si", 0.1667, 0.8333, 0.35], ["Si", 0.0, 0.0, 0.35], ["Si", 0.1667, 0.3333, 0.35], ["Si", 0.3333, 0.6667, 0.35], ["Si", 0.3333, 0.1667, 0.35], ["Si", 0.5, 0.5, 0.35], ["Si", 0.6667, 0.8333, 0.35], ["Si", 0.5, 1.0, 0.35], ["Si", 0.6667, 0.3333, 0.35], ["Si", 0.8333, 0.6667, 0.35], ["Si", 0.8333, 0.1667, 0.35], ["C", 0.1667, 0.6667, 0.3373], ["C", 0.3333, 0.0, 0.3373], ["C", 0.1667, 0.1667, 0.3373], ["C", 0.3333, 0.5, 0.3373], ["C", 0.5, 0.8333, 0.3373], ["C", 0.5, 0.3333, 0.3373], ["C", 0.6667, 0.6667, 0.3373], ["C", 0.8333, 0.0, 0.3373], ["C", 0.6667, 0.1667, 0.3373], ["C", 0.8333, 0.5, 0.3373], ["C", 0.0, 0.8333, 0.3373], ["C", 0.0, 0.3333, 0.3373], ["H", 0.1667, 0.6667, 0.3157], ["H", 0.3333, 0.0, 0.3157], ["H", 0.1667, 0.1667, 0.3157], ["H", 0.3333, 0.5, 0.3157], ["H", 0.5, 0.8333, 0.3157], ["H", 0.5, 0.3333, 0.3157], ["H", 0.6667, 0.6667, 0.3157], ["H", 0.8333, 0.0, 0.3157], ["H", 0.6667, 0.1667, 0.3157], ["H", 0.8333, 0.5, 0.3157], ["H", 0.0, 0.8333, 0.3157], ["H", 0.0, 0.3333, 0.3157], ["Si", 0.9964, 0.4993, 0.9992], ["Si", 0.1668, 0.8283, 0.9987], ["Si", 0.0014, 0.0016, 0.9985], ["Si", 0.1633, 0.3325, 0.9981], ["Si", 0.3297, 0.6629, 0.999], ["Si", 0.3337, 0.1666, 0.997], ["Si", 0.5019, 0.5044, 0.9989], ["Si", 0.6769, 0.8373, 0.9987], ["Si", 0.4979, 0.9963, 0.9972], ["Si", 0.6633, 0.3407, 0.9992], ["Si", 0.835, 0.6683, 0.0134], ["Si", 0.8289, 0.1691, 0.9984], ["C", 0.1647, 0.6642, 0.0128], ["C", 0.3323, 0.9984, 0.0111], ["C", 0.1672, 0.1666, 0.0115], ["C", 0.3324, 0.4986, 0.0119], ["C", 0.5029, 0.8319, 0.011], ["C", 0.4966, 0.335, 0.0121], ["C", 0.6674, 0.6687, 0.014], ["C", 0.8365, 0.0046, 0.0121], ["C", 0.6621, 0.1689, 0.0113], ["C", 0.8323, 0.4994, 0.0143], ["C", 0.0029, 0.836, 0.0129], ["C", 0.9975, 0.3334, 0.012], ["Si", 0.1671, 0.6662, 0.0505], ["Si", 0.3339, 1.0, 0.0497], ["Si", 0.167, 0.1673, 0.0498], ["Si", 0.3325, 0.4989, 0.0501], ["Si", 0.5006, 0.8337, 0.0497], ["Si", 0.4981, 0.3325, 0.0501], ["Si", 0.6644, 0.6668, 0.0522], ["Si", 0.8341, 0.0019, 0.0502], ["Si", 0.665, 0.1664, 0.0498], ["Si", 0.833, 0.4976, 0.0523], ["Si", 0.0028, 0.8362, 0.0519], ["Si", 0.0001, 0.3332, 0.0501], ["C", 0.1667, 0.5, 0.0634], ["C", 0.3333, 0.8333, 0.0634], ["C", 0.1667, 1.0, 0.0634], ["C", 0.3333, 0.3333, 0.0634], ["C", 0.5, 0.6667, 0.0634], ["C", 0.5, 0.1667, 0.0634], ["C", 0.6667, 0.5, 0.0634], ["C", 0.8333, 0.8333, 0.0634], ["C", 0.6667, 1.0, 0.0634], ["C", 0.8333, 0.3333, 0.0634], ["C", 0.0, 0.6667, 0.0634], ["C", 0.0, 0.1667, 0.0634], ["Si", 0.1667, 0.5, 0.1017], ["Si", 0.3333, 0.8333, 0.1017], ["Si", 0.1667, 1.0, 0.1017], ["Si", 0.3333, 0.3333, 0.1017], ["Si", 0.5, 0.6667, 0.1017], ["Si", 0.5, 0.1667, 0.1017], ["Si", 0.6667, 0.5, 0.1017], ["Si", 0.8333, 0.8333, 0.1017], ["Si", 0.6667, 1.0, 0.1017], ["Si", 0.8333, 0.3333, 0.1017], ["Si", 0.0, 0.6667, 0.1017], ["Si", 0.0, 0.1667, 0.1017], ["C", 0.1667, 0.6667, 0.1144], ["C", 0.3333, 0.0, 0.1144], ["C", 0.1667, 0.1667, 0.1144], ["C", 0.3333, 0.5, 0.1144], ["C", 0.5, 0.8333, 0.1144], ["C", 0.5, 0.3333, 0.1144], ["C", 0.6667, 0.6667, 0.1144], ["C", 0.8333, 0.0, 0.1144], ["C", 0.6667, 0.1667, 0.1144], ["C", 0.8333, 0.5, 0.1144], ["C", 0.0, 0.8333, 0.1144], ["C", 0.0, 0.3333, 0.1144], ["Si", 0.1667, 0.6667, 0.1525], ["Si", 0.3333, 0.0, 0.1525], ["Si", 0.1667, 0.1667, 0.1525], ["Si", 0.3333, 0.5, 0.1525], ["Si", 0.5, 0.8333, 0.1525], ["Si", 0.5, 0.3333, 0.1525], ["Si", 0.6667, 0.6667, 0.1525], ["Si", 0.8333, 0.0, 0.1525], ["Si", 0.6667, 0.1667, 0.1525], ["Si", 0.8333, 0.5, 0.1525], ["Si", 0.0, 0.8333, 0.1525], ["Si", 0.0, 0.3333, 0.1525], ["C", 1.0, 0.5, 0.1651], ["C", 0.1667, 0.8333, 0.1651], ["C", 0.0, 0.0, 0.1651], ["C", 0.1667, 0.3333, 0.1651], ["C", 0.3333, 0.6667, 0.1651], ["C", 0.3333, 0.1667, 0.1651], ["C", 0.5, 0.5, 0.1651], ["C", 0.6667, 0.8333, 0.1651], ["C", 0.5, 1.0, 0.1651], ["C", 0.6667, 0.3333, 0.1651], ["C", 0.8333, 0.6667, 0.1651], ["C", 0.8333, 0.1667, 0.1651], ["Si", 1.0, 0.5, 0.2034], ["Si", 0.1667, 0.8333, 0.2034], ["Si", 0.0, 0.0, 0.2034], ["Si", 0.1667, 0.3333, 0.2034], ["Si", 0.3333, 0.6667, 0.2034], ["Si", 0.3333, 0.1667, 0.2034], ["Si", 0.5, 0.5, 0.2034], ["Si", 0.6667, 0.8333, 0.2034], ["Si", 0.5, 1.0, 0.2034], ["Si", 0.6667, 0.3333, 0.2034], ["Si", 0.8333, 0.6667, 0.2034], ["Si", 0.8333, 0.1667, 0.2034], ["C", 0.1667, 0.6667, 0.2161], ["C", 0.3333, 0.0, 0.2161], ["C", 0.1667, 0.1667, 0.2161], ["C", 0.3333, 0.5, 0.2161], ["C", 0.5, 0.8333, 0.2161], ["C", 0.5, 0.3333, 0.2161], ["C", 0.6667, 0.6667, 0.2161], ["C", 0.8333, 0.0, 0.2161], ["C", 0.6667, 0.1667, 0.2161], ["C", 0.8333, 0.5, 0.2161], ["C", 0.0, 0.8333, 0.2161], ["C", 0.0, 0.3333, 0.2161], ["H", 0.1667, 0.6667, 0.2377], ["H", 0.3333, 0.0, 0.2377], ["H", 0.1667, 0.1667, 0.2377], ["H", 0.3333, 0.5, 0.2377], ["H", 0.5, 0.8333, 0.2377], ["H", 0.5, 0.3333, 0.2377], ["H", 0.6667, 0.6667, 0.2377], ["H", 0.8333, 0.0, 0.2377], ["H", 0.6667, 0.1667, 0.2377], ["H", 0.8333, 0.5, 0.2377], ["H", 0.0, 0.8333, 0.2377], ["H", 0.0, 0.3333, 0.2377], ["O", 0.3088, 0.3228, 0.7668], ["O", 0.4751, 0.4545, 0.6511], ["Sr", 0.6671, 0.2502, 0.7316], ["Sr", 0.5274, 0.5122, 0.7357], ["O", 0.608, 0.7607, 0.8744], ["Sr", 0.7933, 0.9586, 0.849], ["O", 0.1543, 0.3266, 0.9653], ["O", 0.2494, 0.9605, 0.8541], ["O", 0.7938, 0.952, 0.792], ["O", 0.6263, 0.6097, 0.7981], ["O", 0.5096, 0.466, 0.8895], ["Sr", 0.5818, 0.0349, 0.6669], ["O", 0.7793, 0.697, 0.7095], ["O", 0.6607, 0.3193, 0.5869], ["Sr", 0.4075, 0.1077, 0.6179], ["O", 0.9683, 0.4991, 0.9674], ["O", 0.5296, 0.004, 0.5881], ["O", 0.6872, 0.0458, 0.7096], ["O", 0.1872, 0.0589, 0.6488], ["O", 0.1917, 0.0121, 0.7986], ["Sr", 0.9774, 0.8243, 0.6197], ["Sr", 0.8107, 0.6464, 0.9561], ["O", 0.0839, 0.7355, 0.8154], ["Sr", 0.1966, 0.5816, 0.8069], ["Sr", 0.3538, 0.3709, 0.9375], ["Ta", 0.7058, 0.238, 0.8615], ["O", 0.0193, 0.3419, 0.7919], ["O", 0.4674, 0.7843, 0.8061], ["Sr", 0.9933, 0.6288, 0.7437], ["O", 0.9417, 0.4346, 0.7099], ["Sr", 0.089, 0.2789, 0.8687], ["O", 0.3379, 0.1685, 0.964], ["O", 0.5112, 0.5214, 0.586], ["O", 0.1767, 0.1909, 0.904], ["O", 0.8312, 0.6641, 0.5859], ["Sr", 0.2751, 0.0986, 0.7428], ["Sr", 0.4238, 0.9891, 0.8154], ["Ta", 0.0952, 0.9095, 0.831], ["O", 0.4789, 0.2826, 0.7159], ["Ta", 0.4384, 0.5846, 0.8782], ["Sr", 0.5136, 0.7927, 0.9409], ["O", 0.8363, 0.1833, 0.8798], ["Sr", 0.3733, 0.2085, 0.8711], ["Sr", 0.1904, 0.5954, 0.6812], ["O", 0.025, 0.674, 0.6557], ["O", 0.1132, 0.3814, 0.6512], ["Sr", 0.0557, 0.883, 0.685], ["Sr", 0.1603, 0.9718, 0.9336], ["Sr", 0.0871, 0.167, 0.7938], ["Sr", 0.811, 0.9269, 0.7289], ["Sr", 0.798, 0.6221, 0.8813], ["Sr", 0.643, 0.1984, 0.9395], ["Sr", 0.6327, 0.8558, 0.6139], ["Sr", 0.3106, 0.2874, 0.6813], ["Sr", 0.5032, 0.33, 0.7923], ["O", 0.9538, 0.7101, 0.917], ["Sr", 0.1569, 0.4042, 0.7428], ["O", 0.9647, 0.9916, 0.5864], ["Sr", 0.3303, 0.4845, 0.6183], ["O", 0.0541, 0.1134, 0.7139], ["Ta", 0.6176, 0.7749, 0.7893], ["O", 0.3164, 0.6548, 0.9665], ["O", 0.346, 0.5206, 0.7072], ["O", 0.8351, 0.4365, 0.8559], ["O", 0.1779, 0.8509, 0.5883], ["O", 0.8932, 0.7872, 0.8428], ["O", 0.1443, 0.3266, 0.5869], ["O", 0.673, 0.3774, 0.9673], ["Sr", 0.7968, 0.5068, 0.6783], ["O", 0.0628, 0.0828, 0.8398], ["O", 0.4252, 0.7717, 0.6497], ["O", 0.5795, 0.2035, 0.8908], ["O", 0.6798, 0.0955, 0.8342], ["O", 0.0037, 0.9865, 0.9658], ["O", 0.5282, 0.5351, 0.9668], ["O", 0.4969, 0.9862, 0.9642], ["O", 0.3339, 0.5941, 0.9072], ["O", 0.1942, 0.8572, 0.7206], ["Sr", 0.829, 0.5677, 0.8145], ["O", 0.7465, 0.7422, 0.6395], ["Sr", 0.396, 0.8453, 0.7425], ["Sr", 0.5738, 0.6764, 0.6745], ["O", 0.6714, 0.2853, 0.65], ["O", 0.5793, 0.7614, 0.7529], ["O", 0.3554, 0.6768, 0.587], ["O", 0.8154, 0.1669, 0.9657], ["Sr", 0.1839, 0.6801, 0.6177], ["Sr", 0.9298, 0.2205, 0.6843], ["Sr", 0.7681, 0.2121, 0.7911], ["O", 0.3216, 0.1894, 0.5863], ["O", 0.0001, 0.5, 0.5877], ["O", 0.7527, 0.424, 0.7723], ["O", 0.7038, 0.8299, 0.9667], ["Sr", 0.1301, 0.6244, 0.9357], ["O", 0.3083, 0.4938, 0.8495], ["Sr", 0.9717, 0.1452, 0.9377], ["O", 0.795, 0.0773, 0.6408], ["Sr", 0.8325, 0.2921, 0.6163], ["Sr", 0.6591, 0.4982, 0.6186], ["Sr", 0.0568, 0.1553, 0.6235], ["O", 0.5008, 0.09, 0.7691], ["O", 0.1487, 0.8126, 0.9664], ["O", 0.5574, 0.2539, 0.8355], ["O", 0.2036, 0.6321, 0.7601]]}, "structure_after_r2scan": {"lattice_angstrom": [[9.228, 5.328, 0.0], [-9.228, 5.328, 0.0], [0.0, 0.0, 49.521]], "sites_fractional": [["Si", 0.9975, 0.5021, 0.5558], ["Si", 0.1726, 0.8368, 0.5557], ["Si", 0.9978, 0.9968, 0.5548], ["Si", 0.1667, 0.333, 0.5553], ["Si", 0.3362, 0.6632, 0.5547], ["Si", 0.3305, 0.1699, 0.5554], ["Si", 0.5017, 0.5006, 0.5545], ["Si", 0.6635, 0.8303, 0.5441], ["Si", 0.5089, 0.0007, 0.556], ["Si", 0.6643, 0.333, 0.5541], ["Si", 0.8377, 0.6692, 0.5542], ["Si", 0.834, 0.1693, 0.5446], ["C", 0.1683, 0.6664, 0.5424], ["C", 0.3401, 0.0037, 0.5429], ["C", 0.1624, 0.165, 0.5415], ["C", 0.3337, 0.4977, 0.5412], ["C", 0.4985, 0.8329, 0.5403], ["C", 0.4991, 0.3337, 0.5412], ["C", 0.669, 0.6668, 0.5401], ["C", 0.8328, 0.9997, 0.5399], ["C", 0.6666, 0.1671, 0.5401], ["C", 0.8323, 0.5, 0.5413], ["C", 0.0041, 0.8352, 0.5413], ["C", 0.0016, 0.3361, 0.5412], ["Si", 0.1663, 0.6664, 0.5038], ["Si", 0.3346, 0.0008, 0.504], ["Si", 0.1668, 0.1661, 0.5034], ["Si", 0.3329, 0.4984, 0.5033], ["Si", 0.4978, 0.8327, 0.5018], ["Si", 0.4991, 0.3333, 0.5033], ["Si", 0.6665, 0.6652, 0.5017], ["Si", 0.8343, 1.0, 0.5007], ["Si", 0.6654, 0.1671, 0.5018], ["Si", 0.8337, 0.5006, 0.5033], ["Si", 0.0023, 0.8339, 0.5033], ["Si", 0.0011, 0.3352, 0.5021], ["C", 0.1667, 0.5, 0.4899], ["C", 0.3333, 0.8333, 0.4899], ["C", 0.1667, 1.0, 0.4899], ["C", 0.3333, 0.3333, 0.4899], ["C", 0.5, 0.6667, 0.4899], ["C", 0.5, 0.1667, 0.4899], ["C", 0.6667, 0.5, 0.4899], ["C", 0.8333, 0.8333, 0.4899], ["C", 0.6667, 1.0, 0.4899], ["C", 0.8333, 0.3333, 0.4899], ["C", 0.0, 0.6667, 0.4899], ["C", 0.0, 0.1667, 0.4899], ["Si", 0.1667, 0.5, 0.4517], ["Si", 0.3333, 0.8333, 0.4517], ["Si", 0.1667, 1.0, 0.4517], ["Si", 0.3333, 0.3333, 0.4517], ["Si", 0.5, 0.6667, 0.4517], ["Si", 0.5, 0.1667, 0.4517], ["Si", 0.6667, 0.5, 0.4517], ["Si", 0.8333, 0.8333, 0.4517], ["Si", 0.6667, 1.0, 0.4517], ["Si", 0.8333, 0.3333, 0.4517], ["Si", 0.0, 0.6667, 0.4517], ["Si", 0.0, 0.1667, 0.4517], ["C", 0.1667, 0.6667, 0.439], ["C", 0.3333, 0.0, 0.439], ["C", 0.1667, 0.1667, 0.439], ["C", 0.3333, 0.5, 0.439], ["C", 0.5, 0.8333, 0.439], ["C", 0.5, 0.3333, 0.439], ["C", 0.6667, 0.6667, 0.439], ["C", 0.8333, 0.0, 0.439], ["C", 0.6667, 0.1667, 0.439], ["C", 0.8333, 0.5, 0.439], ["C", 0.0, 0.8333, 0.439], ["C", 0.0, 0.3333, 0.439], ["Si", 0.1667, 0.6667, 0.4008], ["Si", 0.3333, 0.0, 0.4008], ["Si", 0.1667, 0.1667, 0.4008], ["Si", 0.3333, 0.5, 0.4008], ["Si", 0.5, 0.8333, 0.4008], ["Si", 0.5, 0.3333, 0.4008], ["Si", 0.6667, 0.6667, 0.4008], ["Si", 0.8333, 0.0, 0.4008], ["Si", 0.6667, 0.1667, 0.4008], ["Si", 0.8333, 0.5, 0.4008], ["Si", 0.0, 0.8333, 0.4008], ["Si", 0.0, 0.3333, 0.4008], ["C", 1.0, 0.5, 0.3883], ["C", 0.1667, 0.8333, 0.3883], ["C", 0.0, 0.0, 0.3883], ["C", 0.1667, 0.3333, 0.3883], ["C", 0.3333, 0.6667, 0.3883], ["C", 0.3333, 0.1667, 0.3883], ["C", 0.5, 0.5, 0.3883], ["C", 0.6667, 0.8333, 0.3883], ["C", 0.5, 1.0, 0.3883], ["C", 0.6667, 0.3333, 0.3883], ["C", 0.8333, 0.6667, 0.3883], ["C", 0.8333, 0.1667, 0.3883], ["Si", 1.0, 0.5, 0.35], ["Si", 0.1667, 0.8333, 0.35], ["Si", 0.0, 0.0, 0.35], ["Si", 0.1667, 0.3333, 0.35], ["Si", 0.3333, 0.6667, 0.35], ["Si", 0.3333, 0.1667, 0.35], ["Si", 0.5, 0.5, 0.35], ["Si", 0.6667, 0.8333, 0.35], ["Si", 0.5, 1.0, 0.35], ["Si", 0.6667, 0.3333, 0.35], ["Si", 0.8333, 0.6667, 0.35], ["Si", 0.8333, 0.1667, 0.35], ["C", 0.1667, 0.6667, 0.3373], ["C", 0.3333, 0.0, 0.3373], ["C", 0.1667, 0.1667, 0.3373], ["C", 0.3333, 0.5, 0.3373], ["C", 0.5, 0.8333, 0.3373], ["C", 0.5, 0.3333, 0.3373], ["C", 0.6667, 0.6667, 0.3373], ["C", 0.8333, 0.0, 0.3373], ["C", 0.6667, 0.1667, 0.3373], ["C", 0.8333, 0.5, 0.3373], ["C", 0.0, 0.8333, 0.3373], ["C", 0.0, 0.3333, 0.3373], ["H", 0.1667, 0.6667, 0.3157], ["H", 0.3333, 0.0, 0.3157], ["H", 0.1667, 0.1667, 0.3157], ["H", 0.3333, 0.5, 0.3157], ["H", 0.5, 0.8333, 0.3157], ["H", 0.5, 0.3333, 0.3157], ["H", 0.6667, 0.6667, 0.3157], ["H", 0.8333, 0.0, 0.3157], ["H", 0.6667, 0.1667, 0.3157], ["H", 0.8333, 0.5, 0.3157], ["H", 0.0, 0.8333, 0.3157], ["H", 0.0, 0.3333, 0.3157], ["Si", 0.9962, 0.498, 0.9995], ["Si", 0.1659, 0.8271, 0.9992], ["Si", 0.0006, 0.0012, 0.9986], ["Si", 0.1635, 0.3316, 0.9981], ["Si", 0.3294, 0.6619, 0.9993], ["Si", 0.3334, 0.165, 0.9976], ["Si", 0.5011, 0.5031, 0.9993], ["Si", 0.6767, 0.8357, 0.9992], ["Si", 0.4969, 0.9942, 0.9977], ["Si", 0.6628, 0.3397, 0.9995], ["Si", 0.8346, 0.6675, 0.0126], ["Si", 0.8295, 0.1674, 0.9985], ["C", 0.1645, 0.6634, 0.0129], ["C", 0.3319, 0.9971, 0.0113], ["C", 0.167, 0.1659, 0.0115], ["C", 0.3317, 0.4976, 0.012], ["C", 0.5024, 0.8305, 0.0112], ["C", 0.4961, 0.3336, 0.0122], ["C", 0.6669, 0.6671, 0.0142], ["C", 0.8361, 0.0036, 0.0122], ["C", 0.6625, 0.1678, 0.011], ["C", 0.8321, 0.4989, 0.0142], ["C", 0.0022, 0.8355, 0.0129], ["C", 0.9977, 0.3323, 0.0119], ["Si", 0.167, 0.6659, 0.0505], ["Si", 0.3338, 0.9996, 0.0498], ["Si", 0.1668, 0.1672, 0.0498], ["Si", 0.3323, 0.4985, 0.0501], ["Si", 0.5007, 0.8334, 0.0498], ["Si", 0.4979, 0.3322, 0.0502], ["Si", 0.6645, 0.6664, 0.0522], ["Si", 0.8341, 0.0018, 0.0502], ["Si", 0.665, 0.1663, 0.0497], ["Si", 0.8329, 0.4978, 0.0523], ["Si", 0.0024, 0.8358, 0.0518], ["Si", 0.0002, 0.333, 0.05], ["C", 0.1667, 0.5, 0.0634], ["C", 0.3333, 0.8333, 0.0634], ["C", 0.1667, 1.0, 0.0634], ["C", 0.3333, 0.3333, 0.0634], ["C", 0.5, 0.6667, 0.0634], ["C", 0.5, 0.1667, 0.0634], ["C", 0.6667, 0.5, 0.0634], ["C", 0.8333, 0.8333, 0.0634], ["C", 0.6667, 1.0, 0.0634], ["C", 0.8333, 0.3333, 0.0634], ["C", 0.0, 0.6667, 0.0634], ["C", 0.0, 0.1667, 0.0634], ["Si", 0.1667, 0.5, 0.1017], ["Si", 0.3333, 0.8333, 0.1017], ["Si", 0.1667, 1.0, 0.1017], ["Si", 0.3333, 0.3333, 0.1017], ["Si", 0.5, 0.6667, 0.1017], ["Si", 0.5, 0.1667, 0.1017], ["Si", 0.6667, 0.5, 0.1017], ["Si", 0.8333, 0.8333, 0.1017], ["Si", 0.6667, 1.0, 0.1017], ["Si", 0.8333, 0.3333, 0.1017], ["Si", 0.0, 0.6667, 0.1017], ["Si", 0.0, 0.1667, 0.1017], ["C", 0.1667, 0.6667, 0.1144], ["C", 0.3333, 0.0, 0.1144], ["C", 0.1667, 0.1667, 0.1144], ["C", 0.3333, 0.5, 0.1144], ["C", 0.5, 0.8333, 0.1144], ["C", 0.5, 0.3333, 0.1144], ["C", 0.6667, 0.6667, 0.1144], ["C", 0.8333, 0.0, 0.1144], ["C", 0.6667, 0.1667, 0.1144], ["C", 0.8333, 0.5, 0.1144], ["C", 0.0, 0.8333, 0.1144], ["C", 0.0, 0.3333, 0.1144], ["Si", 0.1667, 0.6667, 0.1525], ["Si", 0.3333, 0.0, 0.1525], ["Si", 0.1667, 0.1667, 0.1525], ["Si", 0.3333, 0.5, 0.1525], ["Si", 0.5, 0.8333, 0.1525], ["Si", 0.5, 0.3333, 0.1525], ["Si", 0.6667, 0.6667, 0.1525], ["Si", 0.8333, 0.0, 0.1525], ["Si", 0.6667, 0.1667, 0.1525], ["Si", 0.8333, 0.5, 0.1525], ["Si", 0.0, 0.8333, 0.1525], ["Si", 0.0, 0.3333, 0.1525], ["C", 1.0, 0.5, 0.1651], ["C", 0.1667, 0.8333, 0.1651], ["C", 0.0, 0.0, 0.1651], ["C", 0.1667, 0.3333, 0.1651], ["C", 0.3333, 0.6667, 0.1651], ["C", 0.3333, 0.1667, 0.1651], ["C", 0.5, 0.5, 0.1651], ["C", 0.6667, 0.8333, 0.1651], ["C", 0.5, 1.0, 0.1651], ["C", 0.6667, 0.3333, 0.1651], ["C", 0.8333, 0.6667, 0.1651], ["C", 0.8333, 0.1667, 0.1651], ["Si", 1.0, 0.5, 0.2034], ["Si", 0.1667, 0.8333, 0.2034], ["Si", 0.0, 0.0, 0.2034], ["Si", 0.1667, 0.3333, 0.2034], ["Si", 0.3333, 0.6667, 0.2034], ["Si", 0.3333, 0.1667, 0.2034], ["Si", 0.5, 0.5, 0.2034], ["Si", 0.6667, 0.8333, 0.2034], ["Si", 0.5, 1.0, 0.2034], ["Si", 0.6667, 0.3333, 0.2034], ["Si", 0.8333, 0.6667, 0.2034], ["Si", 0.8333, 0.1667, 0.2034], ["C", 0.1667, 0.6667, 0.2161], ["C", 0.3333, 0.0, 0.2161], ["C", 0.1667, 0.1667, 0.2161], ["C", 0.3333, 0.5, 0.2161], ["C", 0.5, 0.8333, 0.2161], ["C", 0.5, 0.3333, 0.2161], ["C", 0.6667, 0.6667, 0.2161], ["C", 0.8333, 0.0, 0.2161], ["C", 0.6667, 0.1667, 0.2161], ["C", 0.8333, 0.5, 0.2161], ["C", 0.0, 0.8333, 0.2161], ["C", 0.0, 0.3333, 0.2161], ["H", 0.1667, 0.6667, 0.2377], ["H", 0.3333, 0.0, 0.2377], ["H", 0.1667, 0.1667, 0.2377], ["H", 0.3333, 0.5, 0.2377], ["H", 0.5, 0.8333, 0.2377], ["H", 0.5, 0.3333, 0.2377], ["H", 0.6667, 0.6667, 0.2377], ["H", 0.8333, 0.0, 0.2377], ["H", 0.6667, 0.1667, 0.2377], ["H", 0.8333, 0.5, 0.2377], ["H", 0.0, 0.8333, 0.2377], ["H", 0.0, 0.3333, 0.2377], ["O", 0.335, 0.2833, 0.7674], ["O", 0.4946, 0.4298, 0.6501], ["Sr", 0.6909, 0.2, 0.7318], ["Sr", 0.5646, 0.4809, 0.7362], ["O", 0.6426, 0.7226, 0.8724], ["Sr", 0.8295, 0.9347, 0.8515], ["O", 0.1566, 0.3257, 0.9652], ["O", 0.2727, 0.9217, 0.8565], ["O", 0.8251, 0.923, 0.7918], ["O", 0.6641, 0.5756, 0.796], ["O", 0.5229, 0.4343, 0.8915], ["Sr", 0.6006, 0.9962, 0.6636], ["O", 0.8041, 0.6577, 0.7102], ["O", 0.6557, 0.308, 0.5862], ["Sr", 0.4335, 0.1109, 0.6174], ["O", 0.9676, 0.4965, 0.9676], ["O", 0.5479, 0.0038, 0.5878], ["O", 0.7113, 0.0027, 0.7063], ["O", 0.2075, 0.0324, 0.6494], ["O", 0.2223, 0.9767, 0.7999], ["Sr", 0.9965, 0.8187, 0.6208], ["Sr", 0.8059, 0.6409, 0.9556], ["O", 0.1212, 0.7007, 0.8174], ["Sr", 0.2269, 0.5405, 0.8085], ["Sr", 0.357, 0.3646, 0.938], ["Ta", 0.7154, 0.1997, 0.8633], ["O", 0.0383, 0.2898, 0.8115], ["O", 0.496, 0.7462, 0.8042], ["Sr", 0.0075, 0.5738, 0.7435], ["O", 0.9525, 0.3883, 0.7084], ["Sr", 0.0996, 0.264, 0.8639], ["O", 0.338, 0.165, 0.9646], ["O", 0.5239, 0.52, 0.5865], ["O", 0.1865, 0.1839, 0.9025], ["O", 0.8314, 0.6759, 0.5863], ["Sr", 0.3062, 0.0589, 0.7436], ["Sr", 0.4457, 0.9473, 0.817], ["Ta", 0.1245, 0.874, 0.8323], ["O", 0.5087, 0.2484, 0.7168], ["Ta", 0.4633, 0.5596, 0.8786], ["Sr", 0.5163, 0.7881, 0.9415], ["O", 0.8505, 0.1543, 0.8821], ["Sr", 0.3775, 0.1761, 0.8711], ["Sr", 0.214, 0.5657, 0.6812], ["O", 0.0426, 0.6461, 0.6567], ["O", 0.156, 0.3491, 0.655], ["Sr", 0.0836, 0.8473, 0.6861], ["Sr", 0.1604, 0.9702, 0.9347], ["Sr", 0.1167, 0.1308, 0.7956], ["Sr", 0.8367, 0.8918, 0.7278], ["Sr", 0.8066, 0.5943, 0.8812], ["Sr", 0.6424, 0.1917, 0.9409], ["Sr", 0.6901, 0.8379, 0.6098], ["Sr", 0.3348, 0.2603, 0.6804], ["Sr", 0.5354, 0.2883, 0.7918], ["O", 0.9565, 0.7034, 0.9168], ["Sr", 0.1928, 0.3537, 0.739], ["O", 0.9579, 0.9847, 0.5867], ["Sr", 0.3557, 0.4921, 0.6202], ["O", 0.0835, 0.0873, 0.7162], ["Ta", 0.6523, 0.7413, 0.7891], ["O", 0.317, 0.654, 0.9667], ["O", 0.3816, 0.4951, 0.7083], ["O", 0.8419, 0.4, 0.8584], ["O", 0.1798, 0.8423, 0.5884], ["O", 0.9203, 0.7535, 0.8418], ["O", 0.1532, 0.3367, 0.5876], ["O", 0.6718, 0.3755, 0.9675], ["Sr", 0.8124, 0.4662, 0.6778], ["O", 0.1006, 0.0499, 0.8416], ["O", 0.4338, 0.7296, 0.6506], ["O", 0.5839, 0.1622, 0.8913], ["O", 0.6936, 0.0515, 0.837], ["O", 0.0038, 0.9892, 0.9657], ["O", 0.5264, 0.5334, 0.9671], ["O", 0.4947, 0.9813, 0.9647], ["O", 0.3663, 0.589, 0.9065], ["O", 0.2159, 0.8098, 0.7218], ["Sr", 0.8663, 0.5308, 0.8155], ["O", 0.7684, 0.7248, 0.6414], ["Sr", 0.4081, 0.786, 0.7455], ["Sr", 0.5922, 0.6505, 0.6753], ["O", 0.6791, 0.2497, 0.6472], ["O", 0.6123, 0.7285, 0.7527], ["O", 0.363, 0.6732, 0.5867], ["O", 0.8184, 0.1633, 0.9657], ["Sr", 0.1885, 0.666, 0.6162], ["Sr", 0.9494, 0.1808, 0.6817], ["Sr", 0.7985, 0.1682, 0.795], ["O", 0.316, 0.1788, 0.5877], ["O", 0.989, 0.4918, 0.5883], ["O", 0.7898, 0.377, 0.7733], ["O", 0.7049, 0.8267, 0.9673], ["Sr", 0.1316, 0.6236, 0.9367], ["O", 0.3369, 0.472, 0.8496], ["Sr", 0.9755, 0.1489, 0.9365], ["O", 0.8212, 0.0564, 0.6383], ["Sr", 0.8239, 0.2501, 0.6108], ["Sr", 0.6802, 0.4883, 0.6179], ["Sr", 0.1058, 0.1563, 0.6206], ["O", 0.5236, 0.0478, 0.7696], ["O", 0.1464, 0.8096, 0.9668], ["O", 0.5716, 0.2119, 0.8357], ["O", 0.2098, 0.563, 0.7605]]}, "definitions": "The barrier for holes is the channel's valence edge less the insulator's, and that for electrons is the insulator's conduction edge less the channel's. By our own rule, the glass's valence edge passes over one filled level for every 20 anions, which in oxides usually puts it 0.2 to 0.7 eV under the highest, and with nitrogen can put it further. Its conduction edge passes over up to as many empty levels that are spread over fewer than ten atoms.", "run_times": ["r²SCAN and HSE06 on the channel's crystal (8 atoms): 8 s on 16 vCPUs (Intel Xeon).", "melt, quench and vibrations of the glass with PET-MAD, 6 runs (96 atoms): 1,428 to 1,767 s each on 4 vCPUs (AMD EPYC).", "r²SCAN relaxation of the glass in the DFT code, 6 runs (96 atoms): 435 to 819 s each on 16 vCPUs (Intel Xeon).", "levels of the glass in the DFT code, once with HSE06 and twice with dielectric-dependent PBE0, 6 runs (96 atoms): 365 to 717 s each on 16 vCPUs (Intel Xeon).", "melt and quench of the insulator on the channel with PET-MAD, 10 runs (272 atoms): 841 to 1,869 s each on 16 vCPUs (AMD EPYC, Intel Xeon).", "r²SCAN relaxation of the stack in the DFT code, 10 runs (368 atoms): 264 to 881 s each on 16 vCPUs (Intel Xeon)."]}